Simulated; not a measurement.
{"formula": "NiSn2F6", "space_group": "P-3", "property": "relaxed structure and formation energy", "method": {"name": "r²SCAN+U+rVV10 (U = 2.4 eV on Ni)", "program": "dft", "known_error": "On oxides and halides with a U in our tests, it missed measured formation enthalpies by 0.03 eV per atom and volumes by 2% on average; but in 131 F-rich crystals, r²SCAN+rVV10, mostly without a U, made every volume smaller than the measured one, by 6% on average. Its competing phases and elements may have used any of our builds. Put on one zero, their energies agreed within 0.13 meV per atom in nine of ten, but about one magnetic run in fifty ended in another state."}, "notes": ["A learned potential took the relaxation's first steps, and DFT finished it. No distortion of lower symmetry was looked for, except any that an order of spins or orbitals brings, so the crystal may be unstable against one.", "The values with spin–orbit coupling rest on a further run, with no atom moved and the spins started along c. All the others leave it out.", "The hull is built from a list of measured and predicted phases of these elements, in the same method. Most of those were relaxed by a learned potential and then loosely by DFT, which in a few left the potential's cell as it was.", "The energies of the metals with a U, and of O₂, F₂ and Cl₂, each have a shift that is fitted to measured formation enthalpies.", "In our tests on fluorides of Cr and Co, the method favoured the metal's higher valence by about 0.2 eV per metal atom, which bears on the energy above the hull.", "The formation energy is relative to Ni's fitted energy, grey Sn and F₂'s fitted energy.", "Its gap is called direct or indirect in the zone of the magnetic cell, which is twice as large as the crystal's primitive cell and folds its bands.", "In our tests on five chlorides and bromides, the gap in r²SCAN with a U was up to 1.5 eV too narrow. We have tested no fluoride, whose gap may be several eV too narrow.", "r²SCAN+U+rVV10 can choose the wrong magnetic order, or give one to a crystal that really has none."], "caution": "Some of these results are doubtful; see the notes after them.", "structure": {"cell": {"a": 5.816, "c": 4.27}, "sites": [["Ni", "1a", 0, 0, 0], ["Sn", "2d", "1/3", "2/3", 0.1655], ["F", "6g", 0.1157, 0.3534, 0.7892]], "relaxed_in": "r²SCAN+U+rVV10 (U = 2.4 eV on Ni)", "before_relaxation": {"source": "a calculated one from the Alexandria database", "space_group": "P-3", "cell": {"a": 5.915, "c": 4.355}, "sites": [["Ni", "1a", 0, 0, 0], ["Sn", "2d", "1/3", "2/3", 0.1737], ["F", "6g", 0.101, 0.35, 0.7896]]}}, "values": {"formation_energy_eV_per_atom": -2.287, "energy_above_hull_meV_per_atom": 95, "band_gap_eV": 3.71, "gap_is_direct": true, "least_direct_gap_eV": 3.71, "density_g_per_cm3": 5.44, "volume_Å3_per_atom": 13.9, "magnetic_order": "antiferromagnetic", "kind_of_order_is_decided_in_this_method": false, "net_moment_μB_per_formula_unit": 0.0, "formation_energy_with_spin_orbit_eV_per_atom": -2.279, "band_gap_with_spin_orbit_eV": 3.7, "dimensions_of_bonding": 2, "is_polar": false, "nearest_neighbours_Å": {"Ni–F": 2.03, "Sn–F": 2.28}, "neighbours": {"Ni": "6 F at 2.03 Å [NiF₆ octahedron, angles 78 to 102°]", "Sn": "6 F (3 at 2.28 and 3 at 2.56 Å)", "F": "1 Ni at 2.03 Å and 2 Sn at 2.28 and 2.56 Å"}, "shortest_distances_of_other_pairs_Å": {"Ni–Sn": 3.43, "Sn–Sn": 3.64}, "lowest_mixture_of_other_formulas": [{"formula": "SnF2", "space_group": "Pbcn", "share_of_atoms": 0.667, "formation_energy_eV_per_atom": -2.426, "structure_is_from": "our own calculations"}, {"formula": "NiF2", "space_group": "P4_2/mnm", "share_of_atoms": 0.333, "formation_energy_eV_per_atom": -2.294, "structure_is_from": "the Materials Project"}], "energy_above_that_mixture_meV_per_atom": 95}, "notes_on_the_results": {"notes": ["The lowest orders that were compared lie within 1 meV per magnetic atom of each other, so in this method the crystal would order only below about 10 K, if at all, unless other pairs of spins couple more strongly.", "Through its 6 F, Ni shares edges with 6 Sn. Through its 6 F, Sn shares edges with 3 Ni and 3 Sn.", "The strongest bonds, judged by their lengths, form layers, and the shortest contact between those is F–F at 3.07 Å.", "Another structure of this formula, one from Alexandria in space group C2/c, lies 8 meV per atom below the crystal. That structure has a formation energy of −2.295 eV per atom and 15.4 Å³ per atom, and is listed with 18 atoms in its primitive cell. On its own mesh of k-points, that structure's gap is 3.3 eV in r²SCAN+U+rVV10 (a full calculation may find another magnetic order, and a gap that differs by about 1 eV).", "The SnF₂ in the mixture lies 5 meV per atom below a measured form, which is in space group C2/c (COD 1523455).", "The magnetic order is undecided, since the lowest states are too close to rank with confidence.", "The gap depends on the order: in r²SCAN+U+rVV10 and on the same k-points, another state, with a net moment of 2.0 μB per formula unit, has a gap that is 0.14 eV narrower.", "Occupations of the d shells' natural orbitals, out of 1 for each spin, with U = 2.4 eV on Ni: Ni, majority 1.00 × 5 and minority 1.00 × 3, 0.11 × 2."]}, "run_times": {"relaxation_and_ground_state": ["The learned potential PET-OMat, first guess at the structure, which DFT may not use (9 atoms): 10 s on 4 vCPUs (AMD EPYC).", "r²SCAN+U+rVV10 single point, 6 runs: from 5 s (9 atoms, 48 k-points, light settings) to 9 s (9 atoms, 128 k-points, spin-polarised, light settings) on 4 vCPUs (AMD EPYC), summing to 46 s.", "r²SCAN+U+rVV10 single point, 3 runs (spin-polarised, light settings): from 5 s (18 atoms, 24 k-points) to 19 s (36 atoms, 32 k-points) on 16 vCPUs (AMD EPYC), summing to 29 s.", "r²SCAN+U+rVV10 relaxation, 4 runs (spin-polarised): from 10 s (9 atoms, 324 k-points, 2 steps) to 29 s (18 atoms, 192 k-points, 2 steps) on 16 vCPUs (AMD EPYC), summing to 65 s.", "r²SCAN+U+rVV10 single point with band energies, 4 runs (18 atoms, spin-polarised): from 9 s (36 k-points, bands at 10 k-points) to 35 s (192 k-points, bands at 154 k-points) on 16 vCPUs (AMD EPYC), summing to 94 s.", "r²SCAN+U+rVV10+SOC single point with band energies (18 atoms, 36 k-points, bands at 10 k-points): 24 s on 16 vCPUs (AMD EPYC).", "Together these used 60 vCPU-minutes."]}}